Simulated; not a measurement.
{"formula": "YVO4", "space_group": "I4_1/amd", "property": "the electronic and static permittivities, Born charges and optical vibrations at Γ", "method": {"name": "the dielectric response, starting from the crystal as relaxed in BLYP", "program": "our DFT code", "run_in": "BLYP", "as_run": ["Our DFT code calculated the response to a field and the vibrations at Γ by perturbation theory in BLYP, for the relaxed crystal."], "by_quantity": ["birefringence: BLYP, of the electrons alone, at long wavelengths; in size", "refractive index: BLYP, of the electrons alone, at long wavelengths"], "in_general": "Perturbation theory gives the electronic permittivity and, except in most magnets, the Born charges. Where it can't take the ground state's functional, another stands in. Harmonic vibrations give the ions' part. Against measurements, r²SCAN's electronic permittivity was typically 5% off (HSE06's 2%), at worst 31% high or 66% low, and the top frequency 3%. Across 120 crystals, r²SCAN's static permittivity was typically 4% off below 20, and 21% above. Our DFT code gives the electrons' response and force constants. A repeat uses VASP. Our own scripts take slopes where runs give only forces or Berry phases, impose symmetry and sum rules, find the modes, and apply Gonze and Lee's formulas."}, "notes": ["Our DFT code calculated the response to a field and the vibrations at Γ by perturbation theory in BLYP, for the relaxed crystal."], "values": {"electronic_permittivity": 4.14, "static_permittivity": 12.8, "refractive_index": 2.034, "birefringence": 0.209, "lowest_optical_vibration_at_Γ_in_cm⁻¹": 110, "highest_vibration_at_Γ_without_the_longitudinal_shift_in_cm⁻¹": 858, "highest_vibration_at_Γ_with_the_longitudinal_shift_in_cm⁻¹": 908}, "structure": {"origin_choice": 2, "cell": {"a": 7.25, "c": 6.377}, "sites": [["Y", "4a", 0, 0.75, 0.125], ["V", "4b", 0, 0.25, 0.375], ["O", "16h", 0, 0.0664, 0.2018]], "relaxed_in": "BLYP", "starting_structure": "a measured one from the Crystallography Open Database"}, "notes_on_the_results": {"notes": ["Electronic permittivity ε∞, with the ions held: 3.85 in the plane of a and b and 4.71 along c, with a mean of 4.14. Well below the gap and above the vibrations, the mean gives a refractive index of 2.034, and the birefringence is 0.209, with the higher index for a field along c.", "Born charges in e, as means over directions: Y +4.41 (principal values +4.16, +4.16 and +4.91), V +3.67 (principal values +3.24, +3.24 and +4.54), O −2.02 (principal values −3.84, −1.43 and −0.79).", "Static permittivity, with the ions free and the cell held: 10.6 in the plane of a and b and 17.2 along c, with a mean of 12.8. Of the 8.66 that the ions add to the mean, 3.63 comes from the vibration at 207 cm⁻¹ (kinetic energy 52% Y and 42% O), 2.80 from that at 183 cm⁻¹ (45% Y, 31% O and 24% V) and 0.97 from that at 743 cm⁻¹ (67% O and 33% V). The polar vibrations' mean frequency, weighted by what each adds and taken over inverse squares, is 217 cm⁻¹.", "Optical vibrations at Γ, without the longitudinal shift, run from 110 to 858 cm⁻¹, and number 33. The lowest one's kinetic energy is 100% O, and the highest one's 100% O. With the field that a long polar wave brings, the highest frequency in any direction is 908 cm⁻¹, and that vibration's kinetic energy is 66% O and 34% V."]}, "run_times": {"this_calculation": ["Our DFT code, BLYP DFPT Γ-point phonons, permittivity and Born charges with their ground state (12 atoms, 5×5×5 k-mesh, 6×6×6 k-mesh for the field's response in a reduced basis): 70 s on 16 vCPUs (AMD EPYC)."]}}